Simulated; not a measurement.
{"series": "Wurtzites with 4 La on cation sites, in a cell of 48 formula units, as a film at +2% strain", "what_changes": "the host", "about": "These values are gathered from the members' own records, and the series may have further members that aren't given here. A pair of members is compared in the methods that have both. The methods disagree on it if two put it in opposite orders, each by more than any stated margin, and it's otherwise too close to tell if one is within that margin. Signs are counted likewise. A percentage is null where the mean size is within the margin. Agreement between methods doesn't show that they're right.", "quantities": [{"quantity": "the wurtzite phase's gap, in eV", "methods_and_checks": ["DFT, from structures that the learned potential PET-MAD proposed. Each semilocal functional has its own relaxations, and any other method is a single point on those of r²SCAN+rVV10. A film is a bulk cell, strained from its own composition's stress-free wurtzite phase. The gap counts a defect's level. The nearest checks against measurements follow. The HSE06 gap, against AlScN, AlBN, AlYN and ZnMgO films: 12% off on 13 values (mark 10%); the changes are 39% off; 7 of 8 go the right way. This missed our marks."], "members": [{"member": "AlN", "r²SCAN+rVV10": 3.34, "r²SCAN": 3.36, "PBEsol": 2.73, "LDA": 2.88, "HSE06": 4.16}, {"member": "GaN", "r²SCAN+rVV10": 1.79, "r²SCAN": 1.79, "PBEsol": 1.36, "LDA": 1.54, "HSE06": 2.69}, {"member": "Al0.75Sc0.25N", "r²SCAN+rVV10": 2.82, "r²SCAN": 2.86, "PBEsol": 2.43, "LDA": 2.38, "HSE06": 3.65}, {"member": "Al0.67Sc0.33N", "r²SCAN+rVV10": 2.86, "r²SCAN": 2.9, "PBEsol": 2.42, "LDA": 2.38, "HSE06": 3.69}], "agreement": {"margin": 0.03, "all methods": {"on_each_member's_sign": {"agree": 4, "disagree": 0}, "on_each_pair's_order": {"agree": 5, "disagree": 0, "too_close_to_tell": 1}}, "r²SCAN against r²SCAN+rVV10": {"on_each_member's_sign": {"agree": 4, "disagree": 0}, "on_each_pair's_order": {"agree": 6, "disagree": 0}, "mean_difference": 0.025, "mean_absolute_difference_as_percent_of_the_mean_size": 0.9, "mean_absolute_difference_in_changes_between_members_as_percent_of_their_mean_size": 3.0}, "PBEsol against r²SCAN+rVV10": {"on_each_member's_sign": {"agree": 4, "disagree": 0}, "on_each_pair's_order": {"agree": 5, "disagree": 0, "too_close_to_tell": 1}, "mean_difference": -0.467, "mean_absolute_difference_as_percent_of_the_mean_size": 17.3, "mean_absolute_difference_in_changes_between_members_as_percent_of_their_mean_size": 14.3}, "LDA against r²SCAN+rVV10": {"on_each_member's_sign": {"agree": 4, "disagree": 0}, "on_each_pair's_order": {"agree": 5, "disagree": 0, "too_close_to_tell": 1}, "mean_difference": -0.407, "mean_absolute_difference_as_percent_of_the_mean_size": 15.1, "mean_absolute_difference_in_changes_between_members_as_percent_of_their_mean_size": 15.1}, "HSE06 against r²SCAN+rVV10": {"on_each_member's_sign": {"agree": 4, "disagree": 0}, "on_each_pair's_order": {"agree": 6, "disagree": 0}, "mean_difference": 0.845, "mean_absolute_difference_as_percent_of_the_mean_size": 31.3, "mean_absolute_difference_in_changes_between_members_as_percent_of_their_mean_size": 5.1}}}, {"quantity": "the barrier to uniform reversal by the layered hexagonal structure, in meV per formula unit", "methods_and_checks": ["DFT, from structures that the learned potential PET-MAD proposed. Each semilocal functional has its own relaxations, and any other method is a single point on those of r²SCAN+rVV10. A film is a bulk cell, strained from its own composition's stress-free wurtzite phase. A barrier is its top over the starting state, so it leaves out the larger climb from any lower structure on the way. Barriers have no measured values. The nearest checks against measurements follow, for r²SCAN+rVV10. The steepest slope of a uniform reversal's energy against its polarisation, in stress-free cells, against alloy films' coercive fields: 4.0 times as large on 9 values (mark 50%). This missed our marks. In clamped AlScN it's 6 times. Films switch by nuclei and moving walls. That slope's relative changes, against those of coercive fields: the changes are 39% off; 12 of 14 go the right way. This met our marks."], "members": [{"member": "AlN", "r²SCAN+rVV10": 323.2, "r²SCAN": 326.9, "PBEsol": 283.5, "LDA": 290.5, "HSE06": 318.2}, {"member": "GaN", "r²SCAN+rVV10": 431.5, "r²SCAN": 427.8, "PBEsol": 405.9, "LDA": 426.2, "HSE06": 433.7}, {"member": "Al0.75Sc0.25N", "r²SCAN+rVV10": 227.4, "r²SCAN": 233.8, "PBEsol": 183.8, "LDA": 185.0, "HSE06": 223.8}, {"member": "Al0.67Sc0.33N", "r²SCAN+rVV10": 194.4, "r²SCAN": 201.3, "PBEsol": 155.7, "LDA": 155.6, "HSE06": 192.0}], "agreement": {"margin": 2.0, "all methods": {"on_each_member's_sign": {"agree": 4, "disagree": 0}, "on_each_pair's_order": {"agree": 6, "disagree": 0}}, "r²SCAN against r²SCAN+rVV10": {"on_each_member's_sign": {"agree": 4, "disagree": 0}, "on_each_pair's_order": {"agree": 6, "disagree": 0}, "mean_difference": 3.33, "mean_absolute_difference_as_percent_of_the_mean_size": 1.8, "mean_absolute_difference_in_changes_between_members_as_percent_of_their_mean_size": 4.3}, "PBEsol against r²SCAN+rVV10": {"on_each_member's_sign": {"agree": 4, "disagree": 0}, "on_each_pair's_order": {"agree": 6, "disagree": 0}, "mean_difference": -36.9, "mean_absolute_difference_as_percent_of_the_mean_size": 12.5, "mean_absolute_difference_in_changes_between_members_as_percent_of_their_mean_size": 6.8}, "LDA against r²SCAN+rVV10": {"on_each_member's_sign": {"agree": 4, "disagree": 0}, "on_each_pair's_order": {"agree": 6, "disagree": 0}, "mean_difference": -29.8, "mean_absolute_difference_as_percent_of_the_mean_size": 10.1, "mean_absolute_difference_in_changes_between_members_as_percent_of_their_mean_size": 14.5}, "HSE06 against r²SCAN+rVV10": {"on_each_member's_sign": {"agree": 4, "disagree": 0}, "on_each_pair's_order": {"agree": 6, "disagree": 0}, "mean_difference": -2.2, "mean_absolute_difference_as_percent_of_the_mean_size": 1.1, "mean_absolute_difference_in_changes_between_members_as_percent_of_their_mean_size": 2.8}}}, {"quantity": "the barrier on the lowest free path found, in meV per formula unit", "methods_and_checks": ["DFT, from structures that the learned potential PET-MAD proposed. Each semilocal functional has its own relaxations, and any other method is a single point on those of r²SCAN+rVV10. A film is a bulk cell, strained from its own composition's stress-free wurtzite phase. A barrier is its top over the starting state, so it leaves out the larger climb from any lower structure on the way. On a free path the rows of atoms needn't reverse in step, so its barrier depends on the cell's size. The main method is r²SCAN+rVV10. The other methods have only the saddle that is highest in the main one. Barriers have no measured values. The nearest checks against measurements follow, for r²SCAN+rVV10. The steepest slope of a uniform reversal's energy against its polarisation, in stress-free cells, against alloy films' coercive fields: 4.0 times as large on 9 values (mark 50%). This missed our marks. In clamped AlScN it's 6 times. Films switch by nuclei and moving walls. That slope's relative changes, against those of coercive fields: the changes are 39% off; 12 of 14 go the right way. This met our marks."], "members": [{"member": "AlN", "r²SCAN+rVV10": 58.8, "r²SCAN": 55.1, "PBEsol": 58.4, "LDA": 60.8, "HSE06": 55.5}, {"member": "GaN", "r²SCAN+rVV10": 81.8, "r²SCAN": 77.1, "PBEsol": 76.8, "LDA": 81.8, "HSE06": 75.9}, {"member": "Al0.75Sc0.25N", "r²SCAN+rVV10": 50.4, "r²SCAN": 48.3, "PBEsol": 46.7, "LDA": 48.5, "HSE06": 47.6}, {"member": "Al0.67Sc0.33N", "r²SCAN+rVV10": 47.2, "r²SCAN": 45.8, "PBEsol": 43.4, "LDA": 44.8, "HSE06": 44.5}], "agreement": {"margin": 2.0, "all methods": {"on_each_member's_sign": {"agree": 4, "disagree": 0}, "on_each_pair's_order": {"agree": 6, "disagree": 0}}, "r²SCAN against r²SCAN+rVV10": {"on_each_member's_sign": {"agree": 4, "disagree": 0}, "on_each_pair's_order": {"agree": 6, "disagree": 0}, "mean_difference": -2.98, "mean_absolute_difference_as_percent_of_the_mean_size": 5.0, "mean_absolute_difference_in_changes_between_members_as_percent_of_their_mean_size": 10.2}, "PBEsol against r²SCAN+rVV10": {"on_each_member's_sign": {"agree": 4, "disagree": 0}, "on_each_pair's_order": {"agree": 6, "disagree": 0}, "mean_difference": -3.22, "mean_absolute_difference_as_percent_of_the_mean_size": 5.4, "mean_absolute_difference_in_changes_between_members_as_percent_of_their_mean_size": 12.4}, "LDA against r²SCAN+rVV10": {"on_each_member's_sign": {"agree": 4, "disagree": 0}, "on_each_pair's_order": {"agree": 6, "disagree": 0}, "mean_difference": -0.575, "mean_absolute_difference_as_percent_of_the_mean_size": 2.6, "mean_absolute_difference_in_changes_between_members_as_percent_of_their_mean_size": 13.5}, "HSE06 against r²SCAN+rVV10": {"on_each_member's_sign": {"agree": 4, "disagree": 0}, "on_each_pair's_order": {"agree": 6, "disagree": 0}, "mean_difference": -3.67, "mean_absolute_difference_as_percent_of_the_mean_size": 6.2, "mean_absolute_difference_in_changes_between_members_as_percent_of_their_mean_size": 9.0}}}, {"quantity": "the polarisation that reverses by the layered hexagonal structure, in μC/cm²", "methods_and_checks": ["DFT, from structures that the learned potential PET-MAD proposed. Each semilocal functional has its own relaxations, and any other method is a single point on those of r²SCAN+rVV10. A film is a bulk cell, strained from its own composition's stress-free wurtzite phase. The nearest checks against measurements follow, for r²SCAN+rVV10. The polarisation, against the remanent one of AlScN, AlBN, AlYN, AlGdN, GaScN and ZnMgO films: 7% off on 15 values (mark 10%); the changes are 37% off; 6 of 6 go the right way. This met our marks."], "members": [{"member": "AlN", "r²SCAN+rVV10": 117.9, "r²SCAN": 117.9, "PBEsol": 116.2, "LDA": 118.0}, {"member": "GaN", "r²SCAN+rVV10": 118.7, "r²SCAN": 118.4, "PBEsol": 118.2, "LDA": 120.5}, {"member": "Al0.75Sc0.25N", "r²SCAN+rVV10": 99.1, "r²SCAN": 99.6, "PBEsol": 96.3, "LDA": 96.9}, {"member": "Al0.67Sc0.33N", "r²SCAN+rVV10": 91.8, "r²SCAN": 92.6, "PBEsol": 88.9, "LDA": 89.0}], "agreement": {"margin": 0.3, "all methods": {"on_each_member's_sign": {"agree": 4, "disagree": 0}, "on_each_pair's_order": {"agree": 6, "disagree": 0}}, "r²SCAN against r²SCAN+rVV10": {"on_each_member's_sign": {"agree": 4, "disagree": 0}, "on_each_pair's_order": {"agree": 6, "disagree": 0}, "mean_difference": 0.25, "mean_absolute_difference_as_percent_of_the_mean_size": 0.4, "mean_absolute_difference_in_changes_between_members_as_percent_of_their_mean_size": 3.8}, "PBEsol against r²SCAN+rVV10": {"on_each_member's_sign": {"agree": 4, "disagree": 0}, "on_each_pair's_order": {"agree": 6, "disagree": 0}, "mean_difference": -1.97, "mean_absolute_difference_as_percent_of_the_mean_size": 1.8, "mean_absolute_difference_in_changes_between_members_as_percent_of_their_mean_size": 8.3}, "LDA against r²SCAN+rVV10": {"on_each_member's_sign": {"agree": 4, "disagree": 0}, "on_each_pair's_order": {"agree": 6, "disagree": 0}, "mean_difference": -0.775, "mean_absolute_difference_as_percent_of_the_mean_size": 1.6, "mean_absolute_difference_in_changes_between_members_as_percent_of_their_mean_size": 16.2}}}]}